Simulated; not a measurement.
{"formula": "C13H19NO3", "space_group": "P2_1", "property": "orbital make-up of the electronic states", "method": {"name": "r²SCAN+rVV10, with Löwdin's projections of the states", "program": "our DFT code", "known_error": "In our tests on 61 crystals, our DFT code and VASP agreed within 0.05 eV on a centre and 1 point on a share nine times in ten, but another choice of orbitals often changes a share by 10 to 60% of itself, and typically moves a centre by 0.1 eV, or by 0.3 for an early metal's d and 0.7 for a metal's p."}, "notes": ["Our DFT code projects the states on free atoms' orbitals, made orthogonal by Löwdin's method, and our own script averages over energy, so counts and shares are approximate.", "A shell's centre is the mean energy of the middle 80% of its filled states, over all its element's atoms, and its marks are the means around their 10% and 90% points. Its count includes its share of the bonds, so a formally empty shell has one too.", "What a shell has below the lowest energy that is counted, as in the 2s bands of N, O and F, is left out, so its count can be short.", "Energies are from the valence-band top, and states are counted down to −12 eV. A shell may have gaps between its marks, so its centre is a mean and needn't be a level. Weight in a distant band can pull a mark far out, and the centre too.", "The shares of the highest filled and the lowest empty state are means over any states that are degenerate with them. Those within 0.3 eV can differ, since a flatter band nearby can outweigh that state.", "The rest of the states lies in shells that aren't named, such as most elements' outer s, or in no orbital, as between the atoms.", "The remaining notes are on the crystal's structure and ground state.", "In a crystal of molecules, the gap in r²SCAN+rVV10 was typically 35 to 45% narrower than by G₀W₀ in our tests."], "structure": {"cell": {"a": 6.703, "b": 6.843, "c": 12.481, "beta": 91.95}, "sites": [["C", "2a", 0.0076, 0, 0.164], ["C", "2a", 0.0219, 0.1637, 0.3915], ["C", "2a", 0.0551, 0.215, 0.1907], ["C", "2a", 0.0949, 0.1815, 0.496], ["C", "2a", 0.1214, 0.2473, 0.3059], ["C", "2a", 0.1592, 0.5125, 0.9221], ["C", "2a", 0.1942, 0.9808, 0.7801], ["C", "2a", 0.2722, 0.284, 0.5179], ["C", "2a", 0.2827, 0.6771, 0.8759], ["C", "2a", 0.2916, 0.3574, 0.3301], ["C", "2a", 0.3692, 0.3762, 0.4347], ["C", "2a", 0.4544, 0.7515, 0.9463], ["C", "2a", 0.469, 0.8685, 0.3554], ["H", "2a", -0.0071, 0.4677, 0.0509], ["H", "2a", 0.0189, 0.1127, 0.5615], ["H", "2a", 0.0562, 0.4285, 0.766], ["H", "2a", 0.0705, 0.08, 0.7613], ["H", "2a", 0.1132, 0.5795, 0.6237], ["H", "2a", 0.1423, 0.7785, 0.0991], ["H", "2a", 0.1781, 0.2596, 0.1409], ["H", "2a", 0.2522, 0.9284, 0.7039], ["H", "2a", 0.2435, 0.3756, 0.9291], ["H", "2a", 0.3113, 0.0649, 0.822], ["H", "2a", 0.3453, 0.6204, 0.8012], ["H", "2a", 0.3696, 0.427, 0.2655], ["H", "2a", 0.3548, 0.7964, 0.402], ["H", "2a", 0.4059, 0.7963, 0.0249], ["H", "2a", 0.4363, 0.8461, 0.2704], ["H", "2a", 0.4331, 0.1369, 0.0447], ["H", "2a", 0.4693, 1.0247, 0.3731], ["H", "2a", 0.5055, 0.4579, 0.4496], ["H", "2a", 0.4737, 0.3772, 0.0899], ["O", "2a", 0.0862, 0.5682, 0.023], ["O", "2a", 0.181, 0.9023, 0.1336], ["O", "2a", 0.339, 0.2847, 0.6219], ["N", "2a", 0.1276, 0.8246, 0.849]], "relaxed_in": "r²SCAN+rVV10", "starting_structure": "a measured one from the Crystallography Open Database"}, "values": {"filled_shells": {"C 2p": {"electrons_per_atom": 2.8, "centre_eV": -5.09, "lower_mark_eV": -9.1, "upper_mark_eV": -1.6}, "H 1s": {"electrons_per_atom": 0.7, "centre_eV": -5.49, "lower_mark_eV": -9.7, "upper_mark_eV": -2.4}, "O 2p": {"electrons_per_atom": 4.6, "centre_eV": -4.21, "lower_mark_eV": -8.5, "upper_mark_eV": -1.0}, "N 2p": {"electrons_per_atom": 3.4, "centre_eV": -3.84, "lower_mark_eV": -8.8, "upper_mark_eV": -0.1}}, "shares_within_0.3_eV_of_the_valence_band_top_percent": {"N 2p": 44, "C 2p": 25, "H 1s": 14, "O 2p": 12, "the rest": 4}, "shares_within_0.3_eV_of_the_conduction_band_bottom_percent": {"C 2p": 87, "H 1s": 2, "O 2p": 1, "the rest": 10}, "shares_of_the_highest_filled_state_percent": {"N 2p": 42, "C 2p": 24, "H 1s": 15, "O 2p": 14, "the rest": 4}, "shares_of_the_lowest_empty_state_percent": {"C 2p": 86, "H 1s": 2, "O 2p": 1, "the rest": 11}}, "ground_state": {"method": "r²SCAN+rVV10", "program": "our DFT code", "energy_above_hull_meV_per_atom": 171, "magnetic_order": "none"}, "notes_on_the_results": {"notes": ["The remaining notes are on the crystal's structure and ground state.", "Its volume ends 5% smaller than in the measured structure from which it began. The calculation leaves out thermal and zero-point expansion."]}, "run_times": {"this_property": ["Our DFT code, r²SCAN+rVV10 single point with density of states (72 atoms, 48 k-points, 360-point k-mesh for the density of states): 3.0 min on 16 vCPUs (AMD EPYC)."]}}